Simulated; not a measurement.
{"formula": "Mg2CdZnSe4", "space_group": "I-42m", "property": "point defect", "of": {"defect": "Li on Mg's site"}, "method": {"name": "r²SCAN+rVV10 supercell at one k-point, searched from several starting structures in PBEsol, corrected for its size, and set against HSE06's band edges", "program": "VASP 6.6.1, with our DFT code for the band edges and the permittivity, and pydefect 0.10.1 for the correction", "known_error": "Twenty-four acceptors' levels were 0.26 eV from measured ones on average, and mostly too deep, and localised holes were up to 0.8 eV too deep; formation energies were 0.5 eV off for Schottky and Frenkel pairs, nearly all in halides, and a like calculation of neutral oxygen vacancies was 0.8 eV off."}, "notes": ["Charges from +1 to −1 were calculated, in a supercell of 48 atoms whose images lie 11.0 Å apart. There, at one mean-value k-point, away from Γ, VASP relaxed ten defect structures with PBEsol, and then, with r²SCAN+rVV10, the best at each charge that the defect held. A relaxation stops, often at its first step in the second functional, once it is predicted to gain under 4 meV more in the first or 8 meV in the second, and that gain is counted. One that runs out of steps may have up to 50 meV left. The size correction (after Kumagai and Oba) uses a static permittivity of 7.9 to 8.1 by axis.", "The remaining notes are on the crystal's structure and ground state.", "The gap in r²SCAN+rVV10 is typically 20 to 30% too narrow, by our tests."], "caution": "Some of these results are doubtful; see the notes after them.", "structure": {"cell": {"a": 5.918, "c": 11.706}, "sites": [["Mg", "4d", 0, 0.5, 0.25], ["Cd", "2a", 0, 0, 0], ["Zn", "2b", 0, 0, 0.5], ["Se", "8i", 0.2359, 0.2359, 0.3755]], "relaxed_in": "r²SCAN+rVV10", "starting_structure": "a calculated one from the Alexandria database"}, "values": {"host_band_gap_eV": 2.71, "stable_charges": [0, -1], "further_charges_may_be_stable": true, "transition_levels": [{"charges": "0/-1", "above_valence_band_eV": 0.67, "below_conduction_band_eV": 2.05, "kind": "hole localised at the defect"}], "formation_energy_with_fermi_level_at_valence_band_top_eV": {"+1": 1.01, "0": 0.97, "-1": 1.64}, "formation_energy_with_fermi_level_in_mid_gap_eV": 0.28, "growth_for_these_energies": {"favours_the_defect": "most", "chemical_potentials_from_elements_at_0_K_eV": {"Li": -2.1, "Mg": -2.88}, "in_equilibrium_with": ["the phases into which the crystal would decompose, in its place", "solid MgSe from the Materials Project", "solid Li₂Se from the Materials Project", "solid MgSe₂ from the Materials Project"]}, "unpaired_electrons": {"0": 1, "-1": 0}, "capture_of_a_carrier": {"charge_before": 0, "captures": "electron", "zero_phonon_line_eV": 2.05, "relaxation_energy_eV": 0.51, "mean_phonon_energy_meV": 25, "huang_rhys_factor": 20.1, "classical_barrier_to_nonradiative_capture_eV": 1.15, "emission_peak_if_radiative_eV": 1.53, "emission_width_at_300_K_eV": 0.4}}, "ground_state": {"method": "r²SCAN+rVV10", "program": "our DFT code", "energy_above_hull_meV_per_atom": 20, "magnetic_order": "none"}, "notes_on_the_results": {"notes": ["Aligned by the mean electrostatic potential, HSE06's valence-band top lies 0.32 eV below r²SCAN+rVV10's, and its conduction-band bottom 0.17 eV above r²SCAN+rVV10's, whose gap is 2.22 eV with the supercell's settings. Unless it is said below, a deep level stays put while those edges move, so its depth changes by that edge's shift.", "At the level (0/−1) the hole is localised on a single Se (one with 1 Cd, 1 Li, 1 Mg and 1 Zn neighbours). Its energy is taken from the orbital that it empties, in the distorted cell with that orbital filled, since r²SCAN would spread it out, and moves with the valence-band top from r²SCAN to HSE06. It isn't known whether the defect can turn positive, since no starting structure put a second hole into the first one's distortion.", "At a charge of −1, it has 4 Se at 2.50 Å, where Mg had 4 Se at 2.56 Å. At a charge of 0 the defect has the localised hole. 56% of its orbital is on one Se, with 7% on another Se nearby. The first Se's bond to Zn, of 2.42 Å, lengthens by 0.07 Å, its bond to Li, of 2.50 Å, lengthens by 0.46 Å, its bond to Mg, of 2.52 Å, lengthens by 0.09 Å, and its bond to Cd, of 2.62 Å, lengthens by 0.07 Å. The Se moves 0.33 Å relative to those neighbours.", "At a charge of +1 it or the atoms near it can rearrange, but the best such structure that was found misses being stable by 0.04 eV where it comes nearest: it has 4 Se at 2.37 to 2.53 Å, where Mg had 4 Se at 2.56 Å, and lies 0.5 Å off the site, and one Se atom has moved 1.1 Å off its site, and two Se have formed a bond of 2.44 Å.", "These energies put the crystal 20 meV per atom above its competing phases of other formulas, which is within the functional's error, so it is taken as level with them, which narrows the chemical potentials' range or fixes them.", "At a charge of 0 the defect can capture an electron from the conduction-band bottom, which frees 2.05 eV. The atoms then move, by 4.0 amu^½ Å in mass-weighted distance, and give 0.51 eV to phonons, so the emission peaks at 1.53 eV. Of that relaxation, 0.12 eV is the correction for the cell's size, mostly for the ions' polarisation beyond it. The motion and its forces are only those within the cell. By the forces that set off that motion, the phonons' mean energy is 25 meV, and so the Huang–Rhys factor is 20. That makes the band 0.27 eV wide at half its height in the cold, and 0.40 eV at 300 K. The two states' parabolas cross 1.1 eV up, which is the classical barrier to capture without light. Any error in HSE06's gap passes into these energies. Stiff modes rule the phonons' mean energy, so the Huang–Rhys factor is a lower bound. In our tests in GaN, this method's emission peaks were 0.15 to 0.9 eV too low.", "With the Fermi level less than 1.07 eV below the conduction-band bottom its energy is below zero, so it would form until it had pushed the Fermi level back.", "Only the nearest neighbours are listed, so longer bonds may be left out. HSE06 often makes so wide a gap too narrow, by a few tenths of an eV or, in the widest, by over 2 eV, so levels may lie further from one edge or both than is given, and one just inside the true gap may be missed. The edges' error also passes into the formation energies of charged states, and of those with a shallow or localised carrier."]}, "run_times": {"this_property": ["Our DFT code, r²SCAN single point, 2 runs (8 atoms): 6 s (75 k-points) and 11 s (200 k-points) on 4 vCPUs.", "Our DFT code, r²SCAN single point with band energies, 3 runs (8 atoms): from 5 s (75 k-points, bands at 3 k-points) to 17 s (75 k-points, bands at 49 k-points) on 4 vCPUs, summing to 30 s.", "Our DFT code, HSE06 single point (8 atoms, 75 k-points): 55 s on 16 vCPUs (AMD EPYC).", "Our DFT code, r²SCAN DFPT Γ-point phonons, permittivity and Born charges with their ground state (8 atoms, 75 k-points, further k-points of its own for the field's response): 23 s on 16 vCPUs (AMD EPYC).", "pydefect, finite-size charge corrections, 13 runs: 2 to 4 s each on 4 vCPUs (AMD EPYC), summing to 39 s.", "Its runs, timed or not, include those on the perfect crystal, and any on an element, but not those behind its hull of competing phases."]}}